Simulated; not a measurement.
{"formula": "ZnBe3Se4", "space_group": "P-43m", "property": "surface energy and band edges", "of": {"face": "(1 0 0)", "termination": "half a plane of Be, with 2 Se at 1.26 Å beneath it as cut"}, "method": {"name": "r²SCAN on a slab, with HSE06 for the band edges that are marked so", "program": "dft", "known_error": "In our tests on ten faces, ionisation energies were on average 0.4 eV off in HSE06 and 0.8 in r²SCAN, and up to 1.1 and 1.7 too low (MgO), and seven faces' affinities 0.3 and 0.4 eV off on average, and up to 0.9 and 1.2; the surface energy is untested."}, "notes": ["The band edges are the crystal's own, and leave out the face's states in the gap.", "The cut leaves half of one plane on each side, and a face that ends in a whole plane can have very different values.", "The cut breaks 14.3 Be–Se (2.26 Å) bonds per nm², for the two new faces together.", "The slab is bare and stoichiometric. A learned potential (PET-OMat) chose its cut and starting positions, from which r²SCAN relaxed it, with its middle held. A reconstruction may have been missed.", "The remaining notes are on the crystal's structure and ground state.", "The gap in r²SCAN is typically 20 to 30% too narrow, by our tests."], "caution": "Some of these results are doubtful; see the notes after them.", "structure": {"cell": {"a": 5.293}, "sites": [["Zn", "1a", 0, 0, 0], ["Be", "3c", 0, 0.5, 0.5], ["Se", "4e", 0.2618, 0.2618, 0.2618]], "relaxed_in": "r²SCAN", "starting_structure": "a calculated one, made by putting other elements into a structure from the Materials Project or the Crystallography Open Database and relaxing it with the learned potential PET-OMat", "slab": {"atoms": 32, "thickness_A": 21.2, "surface_cell": {"a": 5.29, "b": 5.29, "gamma": 90.0}}}, "values": {"surface_energy_J_per_m2": 0.78, "ionisation_energy_eV": 5.81, "electron_affinity_eV": 2.64, "ionisation_energy_hse06_eV": 6.11, "electron_affinity_hse06_eV": 2.55, "gap_at_face_eV": 2.75, "empty_surface_states_below_conduction_bottom_eV": 0.41, "tensile_surface_stress_averaged_over_directions_N_per_m": -0.7, "outer_atoms_move_out_from_slab_middle_A": {"Be": -1.14}}, "ground_state": {"method": "r²SCAN", "program": "dft", "energy_above_hull_meV_per_atom": 25, "magnetic_order": "none"}, "notes_on_the_results": {"notes": ["Relaxing moves Be atoms by up to 1.1 Å, so the values are of a face that has rearranged, and may no longer end as it was cut."]}, "run_times": {"this_property": ["The learned potential PET-OMat, first guess at the structure, which DFT may not use (8 atoms): 9 s on 4 vCPUs (AMD EPYC).", "The learned potential PET-OMat, screening and relaxations of candidate slabs, 4 runs (at most 128 atoms): from 50 s (1 face) to 2.8 min (9 faces) on 16 vCPUs, summing to 7.4 min.", "r²SCAN single point, 11 runs: from 19 s (40 atoms, 12 k-points, cell with vacuum) to 7.8 min (112 atoms, 32 k-points, cell with vacuum) on 16 vCPUs (AMD EPYC), summing to 27 min.", "r²SCAN single point, 9 runs: from 9 s (8 atoms, 80 k-points) to 45 s (32 atoms, 16 k-points, cell with vacuum) on 4 vCPUs (AMD EPYC), summing to 3.7 min.", "r²SCAN relaxation in a fixed cell, 6 runs (cell with vacuum): from 14 s (32 atoms, 16 k-points, 2 steps) to 81 s (80 atoms, 4 k-points, 6 steps) on 16 vCPUs (AMD EPYC), summing to 3.9 min.", "r²SCAN single point with band energies, 3 runs (cell with vacuum): from 28 s (32 atoms, 16 k-points, bands at 20 k-points) to 3.5 min (80 atoms, 8 k-points, bands at 22 k-points) on 16 vCPUs (AMD EPYC), summing to 5.2 min.", "r²SCAN single point with band energies, 2 runs (8 atoms, bands at 1 k-point): 5 s (54 k-points) and 6 s (32 k-points) on 4 vCPUs (AMD EPYC).", "HSE06 single point (8 atoms, 32 k-points): 6 s on 16 vCPUs (AMD EPYC).", "HSE06 single point, 3 runs (cell with vacuum): from 2.0 min (24 atoms, 9 k-points) to 11 min (56 atoms, 3 k-points) on 16 vCPUs (AMD EPYC), summing to 18 min.", "Together these used 16 vCPU-hours.", "These runs were for 5 cuts of its faces together."]}}